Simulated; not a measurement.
{"film": "amorphous Ga–Zn oxide (Ga:Zn = 1:5)", "defect": "one added H", "method": "Plane-wave PAW DFT in VASP 6.6.1, with the potentials In_d, Ga_d_GW, Zn, O and H, at 450 eV, in a periodic amorphous cell of about 72 metal atoms, made self-consistent at the one k-point (¼, ¼, ¼). Each run begins with a rough one in PBEsol, which in a charged cell gives a BRMIX warning, as it starts from neutral atoms. Every run is a single point at a structure that r²SCAN relaxed in our DFT code, in a cell that a learned potential had quenched. A defect's structure is a minimum from a search about one site. It needn't be the lowest there, nor its charge the stable one. The cell has one defect for about 100 O, and a uniform background cancels any charge. Its O are matched to the perfect film's by the least movement, which also names any vacant site, and a distance from the defect is from the nearest of that site and its H. r²SCAN and LAK are meta-GGAs, and HSE06 is a screened hybrid. A shift is a core electron's binding energy, as XPS sees it, less its element's mean in the perfect cell. An initial-state shift has no hole, and is that of the depth of r²SCAN's 1s level, for the metals too. A shift with the hole comes from the cost in total energy of taking an electron from one atom's O 1s, In 3d, Ga 2p or Zn 2p shell and out of the cell, while the valence electrons relax, without spin, and the atoms and the other core electrons are held. That cost less the 1s level's depth is set against its mean over eight O, or two atoms of that metal, drawn at random from the perfect cell, and the difference is added to the initial-state shift. A defect's cell is aligned with the perfect one on the levels of the half of the atoms that lie furthest from the defect. The atoms described are any hydroxyl's O, the nearest metal to any H on metal and, where electrons are trapped, the nearby metal or pair of metals whose spheres gain most s electrons in r²SCAN. Beside an H, those must also match the metals that hold the electrons in our DFT code. If that leaves no O or no metal, the most changed one is added, which is that within 4 Å whose 1s level the defect moves most, up or down. In, Ga and Zn count as bonded to O within 2.65, 2.35 and 2.5 Å, and to H within 2.45, 2.2 and 2.25, and H to O within 1.3.", "film's_making": "The film is modelled by 7 cubic, periodic and stoichiometric cells of 150 atoms, with no surface and no hydrogen of their own. A learned potential cooled each from a melt, at 30 K/ps from 1,900 to 700 K, at no pressure. Most compositions were cooled more slowly, but those like this one then tend to crystallise. 1 more of this film's cells was dropped for beginning to crystallise. r²SCAN relaxed the cells to zero pressure, though a cube keeps a shear stress of about 1 GPa, and aged them: it put a vacancy (neutral, and +2) or a proton at each O, or a hydride beside each metal atom, relaxed, undid that and relaxed again, and kept any form that was over 0.04 eV lower with no O–O or metal–metal bond. A wider search can still find lower ones. A sputtered or ALD film isn't made so, and its structure may differ.", "known_errors": "An initial-state shift can have the wrong sign beside a defect: in our first 450 or so defects, r²SCAN's hole added 0.4 to 1.0 eV at a hydroxyl, and took 0.3 to 1.0 eV from a metal with trapped electrons, 0.2 ± 0.1 from a hydride's metal and 0.1 ± 0.2 from an O beside a vacancy. Beside a charged defect that was alone, with no free carriers, the shifts would be roughly 0.2 eV higher for each positive charge and lower for each negative one, which can be 100% of them, and that isn't added. The few drawn atoms leave the zero of the shifts with a hole unsure by about 0.04 eV, or 8% of a shift of 0.5 eV. In five defects' cells, a cutoff of 600 eV or four k-points moved r²SCAN's shifts by at most 0.01 eV, or 2% of their mean size. Between gases, such shifts were within about 5% of those of PySCF with all electrons, though each metal had only two or three gases. No larger cell was tried, and no second code has repeated a film.", "lab_check": "Against hydroxyls' measured O 1s shifts in eight crystalline hydroxides and oxyhydroxides, r²SCAN's were 14% (0.16 eV) off on average, mostly too small, which passes our bar of 25%. LAK's and HSE06's were 12% off. In amorphous InGaZnO₄, ZnGa₂O₄ and ZnAl₂O₄, seven separations of O 1s from a metal's line, less the same in that metal's own oxide, were 92% (0.23 eV) off in r²SCAN, which misses that bar, though the sources themselves scatter by 0.1 to 0.3 eV. The shifts of metal–metal bonds in GaSe and InSe had the right sign and were 33% too small, but are too few for a test. No shift at a vacancy or a hydride was checked.", "series": "XPS shifts: added H atoms in amorphous Ga–Zn oxide (Ga:Zn = 1:5)", "cell": {"name": "cell 1, site 76", "atoms_with_no_defect": "Ga12 Zn60 O78", "side_Å": 12.43, "film's_density_g/cm³": 5.27}, "charge": "+1", "hydrogen_is": "a hydroxyl", "atoms_within_4_Å_of_the_defect_or_described_below,_by_their_numbers_in_this_cell,_xyz_in_Å": "H 150: 0.00 0.00 0.00; O 145: 0.88 -0.37 0.30; O 76: -1.55 0.46 -0.55; Zn 47: 0.15 -2.19 0.96; Zn 56: 2.21 0.06 -1.04; Zn 55: 1.56 0.70 1.91; O 124: -1.40 -1.42 1.88; Zn 30: -1.20 2.21 -1.15; Zn 66: -2.65 -0.10 0.92; O 147: -0.06 1.75 2.25; Zn 21: 0.06 -1.80 -2.52; O 123: 0.40 -2.99 -0.90; Zn 61: -1.01 0.11 3.08; O 133: 1.74 -0.68 -2.84; Zn 45: -2.89 0.14 -1.92; O 132: -1.73 -1.26 -2.85; O 84: 2.69 1.80 -1.58; Ga 11: -1.62 2.67 1.83; O 119: 1.09 -0.31 3.50; O 104: 0.00 3.04 -2.30; O 74: -2.05 3.27 0.19; O 88: -2.79 1.34 2.31; O 140: 3.22 1.53 1.66", "about_this_form": ["The film doesn't go back once this defect is undone, so its changes include a lasting rearrangement."], "atoms": [{"line": "O 1s of atom 145", "is": "a hydroxyl's O", "neighbours_(and_how_many_O_each_metal_has)": "Zn at 1.94 Å (4 O), Zn at 2.05 Å (4 O), Zn at 2.07 Å (4 O); H at 1.003 Å", "from_the_defect_Å": 1.0, "in_the_perfect_film": "Zn at 1.89 Å (4 O), Zn at 1.97 Å (4 O), Zn at 2.01 Å (4 O), Zn at 2.06 Å (5 O)", "moved_from_there_Å": 0.26, "initial-state_shift_in_r²SCAN_eV": 1.07, "of_which_the_change_from_the_perfect_film_eV": 1.1, "shift_with_the_hole_eV": {"r²SCAN": 1.59, "LAK": 1.69, "HSE06": 1.62}}, {"line": "Zn 2p of atom 47", "is": "the most changed metal within 4 Å", "neighbours": "O at 1.96, 2.03, 2.04 and 2.07 Å; nearest metal Zn at 3.05 Å", "from_the_defect_Å": 2.4, "in_the_perfect_film": "O at 1.96, 2.01, 2.01 and 2.02 Å; nearest metal Zn at 2.79 Å", "moved_from_there_Å": 0.12, "initial-state_shift_in_r²SCAN_eV": 0.43, "of_which_the_change_from_the_perfect_film_eV": 0.24, "shift_with_the_hole_eV": {"r²SCAN": 0.65, "LAK": 0.69, "HSE06": 0.68}}], "other_atoms_within_4_Å": {"columns": "the atom (and its neighbours), its distance from the defect in Å, its initial-state shift in r²SCAN, and the change in that from the perfect film, in eV", "rows": ["O 76 (Zn3, was Zn4) 1.71 -0.09 -0.18", "Zn 56 (4 O) 2.45 0.31 0.17", "Zn 55 (4 O) 2.56 -0.05 0.18", "O 124 (Zn4) 2.74 0.03 -0.03", "Zn 30 (3 O) 2.77 0.45 -0.10", "Zn 66 (4 O) 2.81 -0.15 -0.02", "O 147 (GaZn3) 2.85 -0.18 -0.02", "Zn 21 (4 O, was 5 O) 3.09 0.54 0.15", "O 123 (GaZn3) 3.15 0.66 0.40", "Zn 61 (5 O) 3.25 -0.17 -0.05", "O 133 (GaZn3) 3.40 0.71 0.34", "Zn 45 (4 O) 3.48 0.52 -0.07", "O 132 (Zn4) 3.56 0.15 0.07", "O 84 (GaZn2) 3.60 -0.35 -0.08", "Ga 11 (4 O) 3.62 -0.35 -0.03", "O 119 (GaZn3) 3.68 0.09 0.04", "O 104 (GaZn2) 3.81 0.00 0.04", "O 74 (GaZn2) 3.86 -0.19 -0.05", "O 88 (GaZn3) 3.86 -0.30 -0.05", "O 140 (GaZn2) 3.93 -0.11 0.07"]}, "initial-state_shifts_in_r²SCAN_of_the_cell's_77_O_other_than_a_hydroxyl's": {"mean_change_from_the_perfect_film_of_the_12_within_4_Å_eV": 0.04, "greatest_eV": {"here": 1.18, "at_the_same_sites_in_the_perfect_film": 1.13}, "number_over_+0.8_eV": {"here": 2, "at_the_same_sites_in_the_perfect_film": 1}}, "rough_addition_to_the_shifts_beside_the_defect_if_it_were_alone,_with_no_background_or_free_carriers,_as_a_point_charge_in_the_film's_calculated_static_permittivity_eV": 0.24, "mean_seconds_for_one_hole_on_16_vCPUs,_with_the_last_two_starting_from_r²SCAN's_orbitals": {"the start in PBEsol": 153, "r²SCAN": 172, "LAK": 216, "HSE06": 1782}, "run_times": ["r²SCAN ground state, with core levels and field gradients, in VASP, 2 runs (150 to 151 atoms): 291 to 319 s each on 16 vCPUs (Intel Xeon).", "single points with a core hole in r²SCAN, then LAK, then HSE06, in VASP, 2 runs (151 atoms): 2,120 to 2,526 s each on 16 vCPUs (AMD EPYC, Intel Xeon).", "LAK ground state, with core levels and field gradients, in VASP (151 atoms): 462 s on 16 vCPUs (AMD EPYC).", "HSE06 ground state, with core levels and field gradients, in VASP (151 atoms): 3,276 s on 16 vCPUs (AMD EPYC)."]}